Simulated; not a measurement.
{"formula": "Cs3RbNa2Bi2", "space_group": "P3m1", "property": "orbital make-up of the electronic states", "method": {"name": "r²SCAN+rVV10, with Löwdin's projections of the states", "program": "our DFT code", "known_error": "In our tests on 61 crystals, our DFT code and VASP agreed within 0.05 eV on a centre and 1 point on a share nine times in ten, but another choice of orbitals often changes a share by 10 to 60% of itself, and typically moves a centre by 0.1 eV, or by 0.3 for an early metal's d and 0.7 for a metal's p."}, "notes": ["Our DFT code projects the states on free atoms' orbitals, made orthogonal by Löwdin's method, and our own script averages over energy, so counts and shares are approximate.", "A shell's centre is the mean energy of the middle 80% of its filled states, over all its element's atoms, and its marks are the means around their 10% and 90% points. Its count includes its share of the bonds, so a formally empty shell has one too.", "Energies are from the valence-band top, and states are counted down to −17 eV. A shell may have gaps between its marks, so its centre is a mean and needn't be a level. Weight in a distant band can pull a mark far out, and the centre too.", "The shares of the highest filled and the lowest empty state are means over any states that are degenerate with them. Those within 0.3 eV can differ, since a flatter band nearby can outweigh that state.", "The empty d shell of Cs isn't projected on, so the other atoms' shares take in part of that weight.", "These states are calculated without spin–orbit coupling, which would split Bi 6p, Cs 5p and Rb 4p, and could mix or swap the make-up of the band edges.", "The remaining notes are on the crystal's structure and ground state.", "Without spin–orbit coupling, the gap in r²SCAN+rVV10 of a compound of Pb, Bi or Po can be far wider than the real one, as it is in PbTe and Bi₂Te₃.", "With spin–orbit coupling a gap in r²SCAN+rVV10 is usually too narrow, so it needn't be nearer the real one than the gap without."], "caution": "Some of these results are doubtful; see the notes after them.", "structure": {"cell": {"a": 5.843, "c": 12.327}, "sites": [["Cs", "1a", 0, 0, 0], ["Cs", "1a", 0, 0, 0.3302], ["Cs", "1b", "1/3", "2/3", 0.5036], ["Rb", "1b", "1/3", "2/3", 0.83], ["Na", "1c", "2/3", "1/3", 0.1626], ["Na", "1c", "2/3", "1/3", 0.6757], ["Bi", "1a", 0, 0, 0.6718], ["Bi", "1b", "1/3", "2/3", 0.1631]], "relaxed_in": "r²SCAN+rVV10", "starting_structure": "a calculated one from the Open Quantum Materials Database"}, "values": {"filled_shells": {"Cs 5p": {"electrons_per_atom": 6.0, "centre_eV": -9.66, "lower_mark_eV": -10.1, "upper_mark_eV": -9.2}, "Rb 4p": {"electrons_per_atom": 6.0, "centre_eV": -12.33, "lower_mark_eV": -12.4, "upper_mark_eV": -12.3}, "Bi 6s": {"electrons_per_atom": 1.8, "centre_eV": -8.96, "lower_mark_eV": -10.0, "upper_mark_eV": -8.7}, "Bi 6p": {"electrons_per_atom": 4.7, "centre_eV": -0.41, "lower_mark_eV": -1.0, "upper_mark_eV": -0.1}}, "shares_within_0.3_eV_of_the_valence_band_top_percent": {"Bi 6p": 89, "the rest": 11}, "shares_within_0.3_eV_of_the_conduction_band_bottom_percent": {"Bi 6s": 16, "Bi 6p": 12, "the rest": 72}, "shares_of_the_highest_filled_state_percent": {"Bi 6p": 94, "the rest": 6}, "shares_of_the_lowest_empty_state_percent": {"Bi 6s": 18, "the rest": 82}}, "ground_state": {"method": "r²SCAN+rVV10", "program": "our DFT code", "energy_above_hull_meV_per_atom": 5, "magnetic_order": "none"}, "notes_on_the_results": {"notes": ["The highest energy at which Cs 5p holds most of the states is −9.26 eV, and the next band begins 0.15 eV above that. The highest energy at which Rb 4p holds most of the states is −12.31 eV, and the next band begins 2.05 eV above that.", "The rest of the states lies in shells that aren't named, such as most elements' outer s, or in no orbital, as between the atoms. At the conduction-band bottom it is so large that the named shells are a poor description. Most metals' empty p shells aren't projected on, so their neighbours' counts and shares take in part of that weight."]}, "run_times": {"this_property": ["Our DFT code, r²SCAN+rVV10 single point with density of states (8 atoms, 108 k-points, 605-point k-mesh for the density of states): 23 s on 16 vCPUs (Intel Xeon)."]}}